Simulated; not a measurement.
{"formula": "FePd6Bi", "space_group": "P4/mmm", "property": "electric field gradients and quadrupole couplings", "method": {"name": "r²SCAN", "program": "our DFT code", "known_error": "In our tests on 74 crystals, none a known magnet or with a U, 83 quadrupole couplings lay typically 10% from the measured ones, but small ones can be far off, and in four salts with nearly degenerate d orbitals Fe's Mössbauer splittings were mostly 1.6 to 3 times too large."}, "notes": ["The gradients are for atoms at rest. Vzz is the tensor's principal value of largest size. A coupling is the size of eQVzz/h, for the isotope's tabulated quadrupole moment Q (Stone, IAEA, INDC(NDS)-0833, 2021, and for Bi arXiv:2503.19488). A site's number counts its element's sites in the structure's order. The gradients are calculated with harder PAW data than usual, which can change the gradients at elements other than Bi by about a tenth.", "Spin–orbit coupling is left out, which can move the gradients at and beside Bi. In our tests it moved some heavy elements' by next to nothing, and Bi's in Bi₂Se₃ by over half.", "The gradients are those of the magnetic state, whose order, uneven filling of the orbitals or slight distortion can give a site a gradient or an asymmetry that the structure's symmetry forbids. Where it makes a site's atoms differ, the largest is given. An NQR line leaves out the hyperfine field of that order, which would split it.", "The remaining notes are on the crystal's structure and ground state.", "r²SCAN puts the magnetic metals Cr, Fe and Co too low in energy beside many of their compounds, so one that has been made can seem unstable, most of all where that element is among its competing phases.", "r²SCAN can give a metal moments that are too large, or that the real one lacks, and can choose the wrong order."], "caution": "Some of these results are doubtful; see the notes after them.", "values": {"sites": {"Fe": {"Vzz_1e21_V_per_m2": 0.37, "asymmetry": 0.0}, "Pd1": {"Vzz_1e21_V_per_m2": -4.36, "asymmetry": 0.0, "isotope": "105Pd", "quadrupole_coupling_size_MHz": 69.5, "highest_NQR_line_MHz": 20.9}, "Pd2": {"Vzz_1e21_V_per_m2": -9.76, "asymmetry": 0.0, "isotope": "105Pd", "quadrupole_coupling_size_MHz": 156, "highest_NQR_line_MHz": 46.7}, "Pd3": {"Vzz_1e21_V_per_m2": -7.05, "asymmetry": 0.15, "isotope": "105Pd", "quadrupole_coupling_size_MHz": 112, "highest_NQR_line_MHz": 33.6}, "Bi": {"Vzz_1e21_V_per_m2": 6.68, "asymmetry": 0.0, "Vzz_axis": "along c", "isotope": "209Bi", "quadrupole_coupling_size_MHz": 68.2, "highest_NQR_line_MHz": 11.4}}}, "structure": {"cell": {"a": 3.993, "c": 7.934}, "sites": [["Fe", "1a", 0, 0, 0], ["Pd", "1c", 0.5, 0.5, 0], ["Pd", "1d", 0.5, 0.5, 0.5], ["Pd", "4i", 0, 0.5, 0.2317], ["Bi", "1b", 0, 0, 0.5]], "relaxed_in": "r²SCAN", "starting_structure": "a calculated one from the Alexandria database"}, "ground_state": {"method": "r²SCAN", "program": "our DFT code", "energy_above_hull_meV_per_atom": 13, "magnetic_order": "antiferromagnetic"}, "notes_on_the_results": {"notes": ["By Löwdin's projections, Bi's p orbital along the axis of Vzz holds 1.02 electrons, and the two across it 1.02 each on average. These counts move charge from anions to cations, so they compare only between sites with like neighbours, and to about 0.03 electron. In our tests an imbalance of under 0.2 electron followed the gradient poorly.", "The gradient at Pd1, Pd2 and Pd3 is what is left of large parts that cancel. In our repeats of gradients over 0.3 × 10²¹ V/m² that passed our other checks, our DFT code's and VASP's sizes differed by over a quarter at 3 of 36 sites of Pd and 12 of 55 of Pt.", "At Fe, Pd1, Pd2 and Pd3, a coarser mesh of k-points may change the gradient by up to a quarter, or by 0.04 × 10²¹ V/m² where it is small."]}, "run_times": {"this_property": ["Our DFT code, r²SCAN single point with electric field gradients, 2 runs (16 atoms, spin-polarised, 800 eV cutoff): 90 s (726 k-points) and 90 s (392 k-points) on 16 vCPUs (AMD EPYC).", "Our DFT code, r²SCAN single point (16 atoms, 392 k-points, spin-polarised): 40 s on 16 vCPUs (AMD EPYC).", "Together these used 59 vCPU-minutes."]}}